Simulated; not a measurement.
{"series": "The ions of TaH₄₋ₙClₙ, in the gas", "what_changes": "the number of H ligands that Cl replaces, n", "about": "These values are gathered from the members' own records, and the series may have further members that aren't given here. A pair of members is compared in the methods that have both. The methods disagree on it if two put it in opposite orders, each by more than any stated margin, and it's otherwise too close to tell if one is within that margin. Signs are counted likewise. A percentage is null where the mean size is within the margin. Agreement between methods doesn't show that they're right.", "quantities": [{"quantity": "the vertical ionisation energy, in eV", "methods_and_checks": ["Single points in PySCF, in a triple-zeta basis with diffuse functions (quadruple zeta for CCSD(T)), on ωB97X-D3(BJ) structures, with a shared spin–orbit shift and, unless the value is vertical, zero-point energy. A member may never have been made. The check that follows covers only the members that are marked as within it. On 24 measured vertical ionisation energies of transition metals' compounds (d⁰ and d¹⁰ halides and oxides, metallocenes and two carbonyls), ωB97M-V is off by a mean of 0.22 eV (2.3%), which passes the limit of 5% that was set beforehand, as do its trends."], "members": [{"member": "TaH4", "ωB97M-V": 7.94, "PBE0-D3(BJ)": 7.91, "r²SCAN-D4": 7.9, "B2GP-PLYP-D3(BJ)": 7.85, "CCSD(T)": 7.84}, {"member": "TaH2Cl2", "ωB97M-V": 8.03, "PBE0-D3(BJ)": 7.96, "r²SCAN-D4": 7.9, "B2GP-PLYP-D3(BJ)": 7.88, "CCSD(T)": 7.92}, {"member": "TaHCl3", "ωB97M-V": 7.84, "PBE0-D3(BJ)": 7.75, "r²SCAN-D4": 7.64, "B2GP-PLYP-D3(BJ)": 7.62, "CCSD(T)": 7.67}, {"member": "TaCl4", "ωB97M-V": 7.76, "PBE0-D3(BJ)": 7.63, "r²SCAN-D4": 7.49, "B2GP-PLYP-D3(BJ)": 7.47, "CCSD(T)": 7.55}], "agreement": {"margin": 0.05, "all methods": {"on_each_member's_sign": {"agree": 4, "disagree": 0}, "on_each_pair's_order": {"agree": 5, "disagree": 0, "too_close_to_tell": 1}}, "PBE0-D3(BJ) against ωB97M-V": {"on_each_member's_sign": {"agree": 4, "disagree": 0}, "on_each_pair's_order": {"agree": 5, "disagree": 0, "too_close_to_tell": 1}, "mean_difference": -0.08, "mean_absolute_difference_as_percent_of_the_mean_size": 1.0, "mean_absolute_difference_in_changes_between_members_as_percent_of_their_mean_size": 35.2}, "r²SCAN-D4 against ωB97M-V": {"on_each_member's_sign": {"agree": 4, "disagree": 0}, "on_each_pair's_order": {"agree": 5, "disagree": 0, "too_close_to_tell": 1}, "mean_difference": -0.16, "mean_absolute_difference_as_percent_of_the_mean_size": 2.0, "mean_absolute_difference_in_changes_between_members_as_percent_of_their_mean_size": 83.5}, "B2GP-PLYP-D3(BJ) against ωB97M-V": {"on_each_member's_sign": {"agree": 4, "disagree": 0}, "on_each_pair's_order": {"agree": 5, "disagree": 0, "too_close_to_tell": 1}, "mean_difference": -0.188, "mean_absolute_difference_as_percent_of_the_mean_size": 2.4, "mean_absolute_difference_in_changes_between_members_as_percent_of_their_mean_size": 73.6}, "CCSD(T) against ωB97M-V": {"on_each_member's_sign": {"agree": 4, "disagree": 0}, "on_each_pair's_order": {"agree": 6, "disagree": 0}, "mean_difference": -0.147, "mean_absolute_difference_as_percent_of_the_mean_size": 1.9, "mean_absolute_difference_in_changes_between_members_as_percent_of_their_mean_size": 42.9}}}, {"quantity": "the adiabatic ionisation energy, in eV", "methods_and_checks": ["Single points in PySCF, in a triple-zeta basis with diffuse functions (quadruple zeta for CCSD(T)), on ωB97X-D3(BJ) structures, with a shared spin–orbit shift and, unless the value is vertical, zero-point energy. A member may never have been made. Each ion has the lowest form that any start reached. Other isomers weren't searched for, and may lie lower. The check that follows covers only the members that are marked as within it. On 23 measured adiabatic ionisation energies of transition metals' compounds (small oxides, carbonyls, Cp compounds and three monofluorides), ωB97M-V is off by a mean of 0.22 eV (2.9%), which passes the limit of 5% that was set beforehand, as do its trends."], "members": [{"member": "TaH4", "ωB97M-V": 7.9, "PBE0-D3(BJ)": 7.89, "r²SCAN-D4": 7.88, "B2GP-PLYP-D3(BJ)": 7.83, "CCSD(T)": 7.85}, {"member": "TaH2Cl2", "ωB97M-V": 7.78, "PBE0-D3(BJ)": 7.7, "r²SCAN-D4": 7.65, "B2GP-PLYP-D3(BJ)": 7.65, "CCSD(T)": 7.73}, {"member": "TaHCl3", "ωB97M-V": 7.44, "PBE0-D3(BJ)": 7.35, "r²SCAN-D4": 7.27, "B2GP-PLYP-D3(BJ)": 7.26, "CCSD(T)": 7.34}, {"member": "TaCl4", "ωB97M-V": 7.26, "PBE0-D3(BJ)": 7.13, "r²SCAN-D4": 7.02, "B2GP-PLYP-D3(BJ)": 7.02, "CCSD(T)": 7.13}], "agreement": {"margin": 0.05, "all methods": {"on_each_member's_sign": {"agree": 4, "disagree": 0}, "on_each_pair's_order": {"agree": 6, "disagree": 0}}, "PBE0-D3(BJ) against ωB97M-V": {"on_each_member's_sign": {"agree": 4, "disagree": 0}, "on_each_pair's_order": {"agree": 6, "disagree": 0}, "mean_difference": -0.0775, "mean_absolute_difference_as_percent_of_the_mean_size": 1.0, "mean_absolute_difference_in_changes_between_members_as_percent_of_their_mean_size": 16.4}, "r²SCAN-D4 against ωB97M-V": {"on_each_member's_sign": {"agree": 4, "disagree": 0}, "on_each_pair's_order": {"agree": 6, "disagree": 0}, "mean_difference": -0.14, "mean_absolute_difference_as_percent_of_the_mean_size": 1.8, "mean_absolute_difference_in_changes_between_members_as_percent_of_their_mean_size": 31.0}, "B2GP-PLYP-D3(BJ) against ωB97M-V": {"on_each_member's_sign": {"agree": 4, "disagree": 0}, "on_each_pair's_order": {"agree": 6, "disagree": 0}, "mean_difference": -0.155, "mean_absolute_difference_as_percent_of_the_mean_size": 2.0, "mean_absolute_difference_in_changes_between_members_as_percent_of_their_mean_size": 24.8}, "CCSD(T) against ωB97M-V": {"on_each_member's_sign": {"agree": 4, "disagree": 0}, "on_each_pair's_order": {"agree": 6, "disagree": 0}, "mean_difference": -0.0825, "mean_absolute_difference_as_percent_of_the_mean_size": 1.1, "mean_absolute_difference_in_changes_between_members_as_percent_of_their_mean_size": 12.8}}}, {"quantity": "the adiabatic electron affinity, in eV", "methods_and_checks": ["Single points in PySCF, in a triple-zeta basis with diffuse functions (quadruple zeta for CCSD(T)), on ωB97X-D3(BJ) structures, with a shared spin–orbit shift and, unless the value is vertical, zero-point energy. A member may never have been made. Each ion has the lowest form that any start reached. Other isomers weren't searched for, and may lie lower. The check that follows covers only the members that are marked as within it. On 36 measured adiabatic electron affinities of transition metals' compounds (mostly oxides and carbonyls, with only two halides), ωB97M-V is off by a mean of 0.20 eV (9.8%), which passes the limit of 12% that was set beforehand, as do its trends."], "members": [{"member": "TaH4", "ωB97M-V": 1.28, "PBE0-D3(BJ)": 1.29, "r²SCAN-D4": 1.37, "B2GP-PLYP-D3(BJ)": 1.18, "CCSD(T)": 1.27}, {"member": "TaH2Cl2", "ωB97M-V": 1.43, "PBE0-D3(BJ)": 1.39, "r²SCAN-D4": 1.37, "B2GP-PLYP-D3(BJ)": 1.29, "CCSD(T)": 1.36}, {"member": "TaHCl3", "ωB97M-V": 1.72, "PBE0-D3(BJ)": 1.63, "r²SCAN-D4": 1.57, "B2GP-PLYP-D3(BJ)": 1.57, "CCSD(T)": 1.65}, {"member": "TaCl4", "note": "The singlet of TaCl4⁻ lies too close to its triplet to be sure of its spin.", "ωB97M-V": 1.92, "PBE0-D3(BJ)": 1.79, "r²SCAN-D4": 1.7, "B2GP-PLYP-D3(BJ)": 1.74, "CCSD(T)": 1.82}], "agreement": {"margin": 0.05, "all methods": {"on_each_member's_sign": {"agree": 4, "disagree": 0}, "on_each_pair's_order": {"agree": 5, "disagree": 0, "too_close_to_tell": 1}}, "PBE0-D3(BJ) against ωB97M-V": {"on_each_member's_sign": {"agree": 4, "disagree": 0}, "on_each_pair's_order": {"agree": 6, "disagree": 0}, "mean_difference": -0.0625, "mean_absolute_difference_as_percent_of_the_mean_size": 4.3, "mean_absolute_difference_in_changes_between_members_as_percent_of_their_mean_size": 21.3}, "r²SCAN-D4 against ωB97M-V": {"on_each_member's_sign": {"agree": 4, "disagree": 0}, "on_each_pair's_order": {"agree": 5, "disagree": 0, "too_close_to_tell": 1}, "mean_difference": -0.085, "mean_absolute_difference_as_percent_of_the_mean_size": 8.2, "mean_absolute_difference_in_changes_between_members_as_percent_of_their_mean_size": 46.2}, "B2GP-PLYP-D3(BJ) against ωB97M-V": {"on_each_member's_sign": {"agree": 4, "disagree": 0}, "on_each_pair's_order": {"agree": 6, "disagree": 0}, "mean_difference": -0.142, "mean_absolute_difference_as_percent_of_the_mean_size": 9.0, "mean_absolute_difference_in_changes_between_members_as_percent_of_their_mean_size": 11.3}, "CCSD(T) against ωB97M-V": {"on_each_member's_sign": {"agree": 4, "disagree": 0}, "on_each_pair's_order": {"agree": 6, "disagree": 0}, "mean_difference": -0.0625, "mean_absolute_difference_as_percent_of_the_mean_size": 3.9, "mean_absolute_difference_in_changes_between_members_as_percent_of_their_mean_size": 12.2}}}, {"quantity": "the peak of the total cross section for ionisation by electrons, in Å²", "methods_and_checks": ["The binary-encounter-Bethe (BEB) model, on PySCF's Hartree–Fock orbitals with its threshold moved to DFT's ionisation energy, or on G₀W₀'s levels from ωB97X-D3(BJ). Both have core potentials beyond Ne. On 1 measured peak cross section of a transition metal's compound, BEB on Hartree–Fock's levels is off by 0.30 Å² (2.0%), but that is too few to judge."], "members": [{"member": "TaH4", "BEB on Hartree–Fock's levels": 7.04, "BEB on G₀W₀'s levels": 7.71}, {"member": "TaH2Cl2", "BEB on Hartree–Fock's levels": 11.2, "BEB on G₀W₀'s levels": 12.6}, {"member": "TaHCl3", "BEB on Hartree–Fock's levels": 13.5, "BEB on G₀W₀'s levels": 15.4}, {"member": "TaCl4", "BEB on Hartree–Fock's levels": 15.6, "BEB on G₀W₀'s levels": 18.0}], "agreement": {"BEB on G₀W₀'s levels against BEB on Hartree–Fock's levels": {"on_each_member's_sign": {"agree": 4, "disagree": 0}, "on_each_pair's_order": {"agree": 6, "disagree": 0}, "mean_difference": 1.59, "mean_absolute_difference_as_percent_of_the_mean_size": 13.5, "mean_absolute_difference_in_changes_between_members_as_percent_of_their_mean_size": 20.3}}}, {"quantity": "the mean static electronic polarisability, in Å³", "methods_and_checks": ["ωB97M-V without its VV10 term, in PySCF, with all electrons in x2c-TZVPPall and diffuse functions. The polarisability is the electronic part alone, from the dipole in small static fields. The check that follows covers only the members that are marked as within it. On 16 measured polarisabilities (of hydrides, halides, three metallocenes and OsO4), ωB97M-V is off by a mean of 0.31 Å³ (3.6%), which passes the limit of 6% that was set beforehand, as do its trends."], "members": [{"member": "TaH4", "ωB97M-V": 7.52}, {"member": "TaH2Cl2", "ωB97M-V": 10.8}, {"member": "TaHCl3", "ωB97M-V": 13.0}, {"member": "TaCl4", "ωB97M-V": 14.7}]}]}